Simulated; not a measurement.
{"material": "I4/mcm Pt₃Ge(112) on I4/mmm NbGa₃(001)", "family": "joints between two conductors", "design": {"substrate": "NbGa3", "film": "Pt3Ge", "fit": 1}, "method": "One abrupt interface between two stoichiometric slabs in vacuum, at 0 K, with the film strained to the substrate. Indices are on the axes of each space group's standard setting. Each crystal was relaxed beforehand in r²SCAN+rVV10 in VASP. The learned potential PET-MAD ranked its faces and endings, and with D3 chose the arrangement, and but for magnetic metals and some other magnets set the film's thinning and inner displacements and each slab's far face, which DFT holds as they are. r²SCAN+rVV10 in our DFT code (PAW, 480 eV, dipole correction) relaxed up to 6 Å on each side of the interface, and the same atoms of each slab alone, for up to three pairs of endings. The values are those of the pair with the highest work of separation less the cost of its two cuts, which is the potential's less what the bare slabs gain in DFT.", "check_against_measurements": {"summary": "The works were compared with published values for 30 pairs. The 6 pairs of solid elements, whose values rest on estimated surface energies, were 0.27 J/m² off (root mean square), but the 24 of a metal on a carbide, nitride or boride, mostly measured as liquid drops and then raised by 28% (the median by which the solid metals' calculated surface energies exceed their liquids' measured surface tensions), were 1.3 J/m² too high on average, and their differences hardly beat predicting none (1.15 against 1.26 J/m²). The work functions of 41 faces, nearly all of elements, were 0.31 eV off, and 0.11 eV too low on average. Works between other compounds, and the distance, are unchecked. About a fifth of the library was added after this comparison: most of its magnets, ordered alloys and semimetals, every crystal of over 24 atoms, and those with Pr, Nd or a noble gas.", "properties": {"work of separation": {"bar": "missed, with an error in a change of 1.18 J/m², against a bar of 0.45 and 1.44 for predicting no change", "least_change_taken_as_resolved": "1.45 J/m²"}, "contact potential": {"bar": "missed, with an error in a change of 0.41 eV, against a bar of 0.30 and 0.82 for predicting no change", "least_change_taken_as_resolved": "0.45 eV"}}}, "warnings": ["Nothing tests how far the two crystals would react in time, or whether this interface could be grown. Other faces, endings or oxygen contents can give very different values."], "caution": "Some of these results are doubtful; see the notes after them.", "substrate": {"formula": "NbGa3", "space_group": "I4/mmm", "lattice_lengths_A": [3.779, 3.779, 8.69], "face": "(001)", "cells_in_the_ending": 1, "outer_planes_before_relaxing": "Ga₂, NbGa at 2.2 Å", "on_the_relaxed_bare_face": "each element's outermost atom lies at a depth of 0.0 Å for Ga and 2.3 Å for Nb", "bare_work_function_eV": 4.6}, "film": {"formula": "Pt3Ge", "space_group": "I4/mcm", "lattice_lengths_A": [5.519, 5.519, 7.98], "face": "(112)", "cells_in_the_ending": 1, "outer_planes_before_relaxing": "Pt₂, Pt at 1.1 Å, Ge₂ at 1.4 Å, Pt at 1.7 Å (the cut goes through a plane of Pt₄, and leaves it partly filled, with Pt₂)", "on_the_relaxed_bare_face": "each element's outermost atom lies at a depth of 0.0 Å for Pt and 0.6 Å for Ge", "note": "The lattice lengths are the unstrained crystal's, and the bare levels the strained film's.", "bare_work_function_eV": 5.23}, "fit": "2 cells of Pt₃Ge(112) on 6 of NbGa₃(001), with [1-10] along [100], in 85.7 Å² and 152 atoms; the film is strained by +1.6% and −3.2% in the plane and +1.9% along its normal", "values": {"work_of_separation_J_per_m2": 3.4, "shortest_distance_across_A": 2.4, "contact_potential_eV": 0.62}, "standard_errors": {"work_of_separation_J_per_m2": 0.23, "contact_potential_eV": 0.07, "shortest_distance_across_A": 0.02}, "definitions": {"work_of_separation_J_per_m2": "The energy to part the interface into two relaxed slabs, with the film still strained.", "shortest_distance_across_A": "The shortest distance between an atom of the substrate and one of the film.", "contact_potential_eV": "The film's work function less the substrate's, on the bare faces that join.", "standard_errors": "Rough allowances for tied endings, a field in a slab, charge in r²SCAN's bands or a semimetal's gap on the k-mesh. They aren't statistical, and leave out the method's own error."}, "search": ["the learned potential PET-MAD, with D3's dispersion, relaxed 48 placings of 6 pairs of endings, and has a work of separation of 3.55 J/m² for this one", "NbGa₃ ends, before relaxing and in one cell of its face, in Ga₂, NbGa at 2.2 Å", "Pt₃Ge ends, before relaxing and in one cell of its face, in Pt₂, Pt at 1.1 Å, Ge₂ at 1.4 Å, Pt at 1.7 Å (the cut goes through a plane of Pt₄, and leaves it partly filled, with Pt₂)"], "other_endings": ["in the same DFT with NbGa₃ ending in NbGa, Ga₂ at 2.2 Å, which ranks 0.12 J/m² behind: contact potential +0.83 eV and work of separation 3.18 J/m², with a bare work function of 4.39 eV for NbGa₃ and Pt–Ga nearest across (its joined cell's furthest atom, of Pt, moved 1.69 Å; less sure, for a rearranged joined cell)", "in the same DFT with NbGa₃ ending in NbGa, Ga₂ at 2.2 Å and Pt₃Ge ending in Ge, Pt at 0.3 Å, Pt₄ at 1.4 Å, Pt at 2.5 Å (the cut goes through a plane of Ge₂, and leaves it partly filled, with Ge), which ranks 0.36 J/m² behind: contact potential +0.76 eV and work of separation 2.94 J/m², with a bare work function of 4.39 eV for NbGa₃, a bare work function of 5.16 eV for Pt₃Ge and Pt–Ga nearest across (its joined cell's furthest atom, of Ga, moved 1.47 Å; less sure, for a rearranged joined cell and the start of a reaction or of mixing)", "another pair of endings ties with the first, in this ranking or in the potential's alone, so its values could have come first"], "bonding": "shortest distance across 2.40 Å (Pt–Ga, the film's atom first); contacts within 1.17 times their covalent radii and 0.7 Å of both atoms' shortest: Pt–Ga 32.7 per nm² at 2.40–2.95 Å", "structure": {"cell_A": [[7.558, 0.0, 0.0], [0.0, 11.337, 0.0], [0.0, 0.0, 40.32]], "symbols": "Nb Ga Ga Ga Nb Ga Ga Ga Nb Ga Ga Ga Nb Ga Ga Ga Nb Ga Ga Ga Nb Ga Ga Ga Nb Ga Ga Ga Nb Ga Ga Ga Nb Ga Ga Ga Nb Ga Ga Ga Nb Ga Ga Ga Nb Ga Ga Ga Nb Ga Ga Ga Nb Ga Ga Ga Nb Ga Ga Ga Nb Ga Ga Ga Nb Ga Ga Ga Nb Ga Ga Ga Pt Pt Pt Ge Ge Pt Pt Pt Pt Pt Pt Ge Ge Pt Pt Pt Pt Pt Pt Ge Ge Pt Pt Pt Pt Pt Pt Ge Ge Pt Pt Pt Pt Pt Pt Ge Ge Pt Pt Pt Pt Pt Pt Ge Ge Pt Pt Pt Pt Pt Pt Ge Ge Pt Pt Pt Pt Pt Pt Ge Ge Pt Pt Pt Pt Pt Pt Ge Ge Pt Pt Pt Pt Pt Pt Ge Ge Pt Pt Pt", "substrate_atoms": 72, "positions_from_the_learned_potential_A": [[1.89, 1.89, 7.33], [3.79, 3.77, 6.86], [1.89, 3.78, 9.37], [3.78, 1.89, 9.37], [3.78, 3.78, 11.62], [1.89, 1.89, 11.48], [3.77, 1.86, 13.75], [1.91, 3.78, 13.75], [1.94, 1.86, 15.98], [3.75, 3.77, 15.9], [1.93, 3.35, 18.33], [3.95, 1.74, 18.16], [1.89, 5.67, 7.33], [3.79, 7.55, 6.86], [1.89, 7.56, 9.37], [3.78, 5.67, 9.37], [3.78, 7.56, 11.62], [1.89, 5.67, 11.48], [3.77, 5.69, 13.76], [1.9, 7.56, 13.76], [1.91, 5.68, 15.94], [3.76, 7.65, 15.98], [2.0, 7.85, 18.14], [3.96, 5.7, 18.08], [1.89, 9.45, 7.33], [3.79, 11.33, 6.86], [1.89, 11.34, 9.37], [3.78, 9.45, 9.37], [3.78, 11.34, 11.62], [1.89, 9.45, 11.48], [3.78, 9.47, 13.78], [1.91, 11.34, 13.78], [1.83, 9.46, 15.9], [3.83, 11.23, 16.24], [2.0, 11.19, 18.2], [3.92, 8.5, 19.81], [5.67, 1.89, 7.33], [0.01, 3.77, 6.86], [5.67, 3.78, 9.37], [0.0, 1.89, 9.37], [0.0, 3.78, 11.62], [5.67, 1.89, 11.48], [0.01, 1.87, 13.74], [5.66, 3.77, 13.73], [5.65, 1.9, 15.82], [0.05, 3.77, 15.82], [5.7, 3.7, 17.81], [7.45, 1.81, 17.93], [5.67, 5.67, 7.33], [0.01, 7.55, 6.86], [5.67, 7.56, 9.37], [0.0, 5.67, 9.37], [0.0, 7.56, 11.62], [5.67, 5.67, 11.48], [0.01, 5.68, 13.74], [5.66, 7.58, 13.74], [5.64, 5.68, 15.91], [0.0, 7.55, 15.88], [5.55, 7.7, 17.99], [7.38, 5.71, 18.0], [5.67, 9.45, 7.33], [0.01, 11.33, 6.86], [5.67, 11.34, 9.37], [0.0, 9.45, 9.37], [0.0, 11.34, 11.62], [5.67, 9.45, 11.48], [0.0, 9.46, 13.74], [5.65, 11.33, 13.75], [5.72, 9.45, 15.9], [7.54, 0.02, 15.96], [5.19, 10.82, 18.62], [7.48, 9.5, 18.13], [0.12, 4.95, 33.46], [7.13, 7.73, 33.31], [1.98, 8.88, 32.54], [1.8, 6.52, 32.79], [5.44, 6.39, 32.32], [5.69, 3.95, 32.03], [3.88, 7.99, 30.85], [0.09, 8.05, 30.72], [3.37, 5.27, 31.39], [0.63, 5.19, 30.79], [5.76, 6.1, 29.83], [5.65, 3.64, 29.56], [2.1, 3.68, 29.5], [2.02, 6.83, 29.18], [0.16, 5.06, 28.02], [3.8, 4.96, 28.12], [7.18, 7.92, 28.13], [4.34, 7.77, 28.01], [1.99, 8.84, 26.91], [1.92, 6.38, 26.73], [5.82, 6.42, 26.56], [5.75, 3.96, 26.38], [4.03, 7.77, 25.24], [0.03, 7.7, 25.38], [3.37, 4.97, 25.25], [0.56, 4.86, 25.18], [5.84, 5.95, 23.99], [5.47, 3.53, 23.85], [1.84, 3.63, 23.5], [2.03, 6.9, 23.68], [0.33, 5.23, 22.14], [3.76, 4.81, 22.45], [7.2, 8.0, 22.64], [4.34, 7.54, 22.14], [1.73, 9.54, 20.29], [1.97, 7.14, 21.27], [5.74, 5.71, 21.0], [4.29, 3.81, 19.86], [7.32, 7.48, 19.85], [1.89, 5.6, 19.32], [0.12, 10.62, 33.46], [7.13, 2.06, 33.31], [1.98, 3.22, 32.54], [1.8, 0.85, 32.79], [5.44, 0.72, 32.32], [5.69, 9.62, 32.03], [3.88, 2.32, 30.85], [0.09, 2.39, 30.72], [3.37, 10.94, 31.39], [0.63, 10.86, 30.79], [5.76, 0.43, 29.83], [5.65, 9.31, 29.56], [2.1, 9.35, 29.5], [2.02, 1.17, 29.18], [0.16, 10.73, 28.02], [3.8, 10.63, 28.12], [7.18, 2.26, 28.13], [4.34, 2.1, 28.01], [1.99, 3.17, 26.91], [1.92, 0.71, 26.73], [5.82, 0.75, 26.56], [5.75, 9.63, 26.38], [3.98, 2.11, 25.26], [7.54, 2.05, 25.38], [3.36, 10.63, 25.26], [0.5, 10.55, 25.24], [5.74, 0.33, 23.99], [5.49, 9.23, 23.86], [1.9, 9.33, 23.63], [1.96, 1.19, 23.71], [0.23, 10.74, 22.44], [3.75, 10.39, 22.34], [7.22, 2.36, 22.62], [4.2, 1.9, 22.33], [1.97, 3.0, 20.99], [2.1, 0.6, 21.22], [5.85, 1.9, 20.62], [5.84, 9.56, 20.78], [7.24, 3.78, 19.8], [7.4, 0.2, 19.79]], "relaxed_positions_A": [[1.89, 1.89, 7.33], [3.79, 3.77, 6.86], [1.89, 3.78, 9.37], [3.78, 1.89, 9.37], [3.78, 3.78, 11.62], [1.89, 1.89, 11.48], [3.77, 1.87, 13.78], [1.9, 3.78, 13.75], [1.92, 1.88, 16.0], [3.74, 3.78, 15.96], [1.92, 3.35, 18.35], [3.95, 1.75, 18.18], [1.89, 5.67, 7.33], [3.79, 7.55, 6.86], [1.89, 7.56, 9.37], [3.78, 5.67, 9.37], [3.78, 7.56, 11.62], [1.89, 5.67, 11.48], [3.76, 5.69, 13.79], [1.9, 7.57, 13.77], [1.91, 5.7, 16.01], [3.76, 7.66, 16.06], [1.96, 7.88, 18.18], [3.96, 5.67, 18.1], [1.89, 9.45, 7.33], [3.79, 11.33, 6.86], [1.89, 11.34, 9.37], [3.78, 9.45, 9.37], [3.78, 11.34, 11.62], [1.89, 9.45, 11.48], [3.77, 9.47, 13.78], [1.9, 11.34, 13.79], [1.83, 9.47, 15.95], [3.81, 11.28, 16.2], [1.99, 11.21, 18.22], [3.97, 8.42, 19.83], [5.67, 1.89, 7.33], [0.01, 3.77, 6.86], [5.67, 3.78, 9.37], [0.0, 1.89, 9.37], [0.0, 3.78, 11.62], [5.67, 1.89, 11.48], [0.0, 1.87, 13.76], [5.65, 3.78, 13.74], [5.65, 1.9, 15.86], [0.04, 3.79, 15.87], [5.7, 3.69, 17.86], [7.43, 1.8, 18.0], [5.67, 5.67, 7.33], [0.01, 7.55, 6.86], [5.67, 7.56, 9.37], [0.0, 5.67, 9.37], [0.0, 7.56, 11.62], [5.67, 5.67, 11.48], [0.02, 5.68, 13.77], [5.65, 7.58, 13.75], [5.64, 5.7, 15.94], [-0.01, 7.57, 15.9], [5.58, 7.69, 18.04], [7.38, 5.73, 18.04], [5.67, 9.45, 7.33], [0.01, 11.33, 6.86], [5.67, 11.34, 9.37], [0.0, 9.45, 9.37], [0.0, 11.34, 11.62], [5.67, 9.45, 11.48], [-0.0, 9.47, 13.77], [5.66, 11.34, 13.75], [5.68, 9.48, 15.95], [7.52, 0.03, 16.02], [5.2, 10.84, 18.62], [7.46, 9.51, 18.11], [0.16, 4.87, 33.49], [7.18, 7.65, 33.34], [2.02, 8.8, 32.57], [1.84, 6.43, 32.81], [5.49, 6.31, 32.35], [5.74, 3.87, 32.05], [3.93, 7.91, 30.88], [0.14, 7.97, 30.74], [3.42, 5.19, 31.41], [0.68, 5.11, 30.82], [5.81, 6.02, 29.86], [5.7, 3.56, 29.58], [2.15, 3.6, 29.53], [2.07, 6.75, 29.21], [0.21, 4.98, 28.05], [3.85, 4.88, 28.15], [7.23, 7.84, 28.16], [4.39, 7.69, 28.04], [2.03, 8.76, 26.94], [1.97, 6.29, 26.76], [5.87, 6.34, 26.59], [5.8, 3.88, 26.41], [4.07, 7.72, 25.26], [0.06, 7.66, 25.39], [3.43, 4.91, 25.3], [0.59, 4.82, 25.2], [5.85, 5.93, 24.04], [5.54, 3.5, 23.88], [1.89, 3.5, 23.59], [2.06, 6.81, 23.72], [0.31, 5.15, 22.25], [3.77, 4.8, 22.5], [7.23, 7.94, 22.65], [4.35, 7.49, 22.16], [1.84, 9.55, 20.34], [1.93, 7.11, 21.32], [5.76, 5.68, 21.06], [4.29, 3.8, 19.89], [7.37, 7.58, 19.85], [1.89, 5.61, 19.36], [0.16, 10.54, 33.49], [7.18, 1.98, 33.34], [2.02, 3.13, 32.57], [1.84, 0.77, 32.81], [5.49, 0.64, 32.35], [5.74, 9.53, 32.05], [3.93, 2.24, 30.88], [0.14, 2.3, 30.74], [3.42, 10.86, 31.41], [0.68, 10.78, 30.82], [5.81, 0.35, 29.86], [5.7, 9.23, 29.58], [2.15, 9.27, 29.53], [2.07, 1.08, 29.21], [0.21, 10.65, 28.05], [3.85, 10.55, 28.15], [7.23, 2.17, 28.16], [4.39, 2.02, 28.04], [2.03, 3.09, 26.94], [1.97, 0.63, 26.76], [5.87, 0.67, 26.59], [5.8, 9.54, 26.41], [4.03, 2.03, 25.29], [7.59, 2.0, 25.4], [3.44, 10.52, 25.3], [0.53, 10.51, 25.26], [5.78, 0.29, 23.97], [5.5, 9.2, 23.86], [1.93, 9.25, 23.68], [2.01, 1.04, 23.76], [0.26, 10.68, 22.46], [3.7, 10.47, 22.4], [7.28, 2.28, 22.66], [4.21, 1.92, 22.38], [1.98, 3.08, 21.04], [2.06, 0.68, 21.22], [5.88, 1.91, 20.66], [5.78, 9.59, 20.9], [7.23, 3.82, 19.83], [7.4, 0.12, 19.82]], "largest_force_eV_per_A": 0.032}, "notes_on_the_results": {"warnings": ["The joined cell has rearranged, moving an atom of Ga in NbGa₃ by 2.0 Å and an atom of Pt in Pt₃Ge by 2.0 Å, and another search could end elsewhere.", "The crystals have begun to react or mix, and the values include that. These atoms have lost at least half of their shortest bonds to their own crystal, and are bonded to the other: 1 Ga of NbGa₃ (from Ga to Pt)."]}, "run_times": ["structure search with the learned potential PET-MAD and D3 (152 atoms): 525 s on 16 vCPUs (AMD EPYC).", "r²SCAN+rVV10 relaxation of a slab in our DFT code, 7 runs (72 to 152 atoms): 136 to 789 s each on 16 vCPUs (AMD EPYC, Intel Xeon).", "r²SCAN+rVV10 single point of a slab in our DFT code, 3 runs (152 atoms): 246 to 311 s each on 60 vCPUs (Intel Xeon).", "r²SCAN+rVV10 single point of a slab in our DFT code, 4 runs (72 to 80 atoms): 72 to 139 s each on 16 vCPUs (AMD EPYC)."]}